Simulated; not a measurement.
{"film": "amorphous In–Ga–Mg oxide (In:Ga:Mg = 1:1:1)", "defect": "an oxygen vacancy", "series": "Oxygen vacancies in amorphous In–Ga–Mg oxide (In:Ga:Mg = 1:1:1), from site to site", "method": "Plane-wave PAW DFT in our DFT code, at the one k-point (¼, ¼, ¼) and at the film's own fixed lattice. r²SCAN found the structures, with the middle of a smooth cutoff at 330 eV in the searches and then at 540 eV. HSE06, DD-PBE0 and HISS are single points at those structures, at 510 eV. DD-PBE0 has 1/ε∞ = 0.3 of exact exchange, by the film's calculated ε∞, and HISS is a double range-separated hybrid. An even number of electrons was relaxed without spin, and then tested for a lower magnetic state in r²SCAN, but in the hybrids only at saddles with a narrow gap. \"HSE06, relaxed\" is no single point, but has each structure converged again in HSE06. At each charge DFT relaxed starting structures about the site, and for a full shell that stayed there a learned potential proposed more. The lowest form at the site was taken, which needn't be the lowest in the cell. Where hops were searched, it then settled, step by step, into any lower minimum that it reaches with its electrons kept, either over less than 0.2 eV or, if that minimum is no hop away, by a way no higher than its lowest hop. Values are for the settled form unless they say otherwise. A vacancy lies at that O site of the perfect film which is left over when all O are matched to those by the least movement, so it can move while trapped electrons stay on some of the same metals. An ionised one often settles at another site, and its main level then includes that move. Annealing, which wasn't done, would let an ionised one find lower sites and the glass close up further about it, and so raise its levels. Where no other start held two electrons, some moved metals or an O by 1 to 3 Å to make room for them, and how fast such a form arises is unknown. A formation energy has the Fermi level at the conduction edge, counts O from ½O₂ and H from ½H₂ at rest, and has Kumagai and Oba's correction for a charge's images. A level (q/q′) is the Fermi level at which those charges tie. Levels are counted from the same method's conduction edge in the perfect cell, with its atoms at rest, so a negative one is in the gap and a positive one in the band. That edge is at Γ, from a 2×2×2 mesh. Electrons that spread over more than a quarter of the atoms are the band's, and give no value. Atoms' shares and charges, lengths and harmonic wavenumbers are r²SCAN's. A free energy adds the ideal gas and three modes for each atom that comes or goes, and no other change in the film's vibrations or edges. To see whether the glass itself had relaxed, each full shell's form was undone, with any missing O put back in the best of up to 25 holes. A form one hop away wasn't, and may include such a gain. It's the end of one of the lowest few hops, and others may end lower. A metal counts as bonded to O and to H within 2.65 and 2.45 Å for In, 2.35 and 2.2 Å for Ga and 2.65 and 2.45 Å for Mg. A bond to O is broken or made if it passes that by 0.15 Å on both sides. Coordinates are in Å from the O, the vacant site, the H or the middle of two H.", "film's_making": "The film is modelled by 6 cubic and periodic cells of 154 atoms, with no surface and no hydrogen of their own. They're fully oxidised (In at +3, Ga at +3, Mg at +2), so no cation dopes them, and they have no carriers. A learned potential cooled each from a melt, at 30 K/ps from 1,900 to 700 K, at no pressure. Its cations began mixed at random, and cells so small can't show whether they would separate. r²SCAN relaxed the cells to zero pressure, though a cube keeps a shear stress, mostly of 1 to 2 GPa, and aged them: it put a vacancy (neutral, and +2) or a proton at each O, or a hydride beside each metal atom, relaxed, undid that and relaxed again, and kept forms that were over 0.04 eV lower with no O–O or metal–metal bond. A wider search can still find lower ones. A sputtered or ALD film isn't made so, and its structure may differ.", "known_errors": "A random sample of defects was repeated, across some tens of amorphous oxides of In or Sn with various other cations. At the same structures, 34 r²SCAN levels differed in VASP by 0.03 eV, and 70 formation energies by 0.05 (root mean squares; 2 and 4% of the gap). From each method's conduction edge, 136 levels lay on average 0.53 eV higher in r²SCAN than in the RPA with G₀W₀'s edge, and 0.38 higher in HSE06 (20 and 14% of G₀W₀'s gap). DD-PBE0's and HISS's differed from the RPA's by 2 and 4% of it (root mean squares), though their gaps are 19 and 23% wider. None of those was a one-electron level, or that of a hydroxyl's own search. The following tests are of the same methods in amorphous In–Ga–Zn oxides, and not in this film. At 34 sites r²SCAN's search was repeated with twice the effort and another seed. Of their 60 forms, 49 kept their energy within 0.05 eV. Seven came out lower, by up to 0.4 eV (about 30% of r²SCAN's gap), and four higher, by up to 0.75. Forms in five compositions were relaxed again in cells eight times as large, in r²SCAN at the lower cutoff and with no new search. Some bare vacancies then gave their electrons to the band, and fell by 0.4 to 1.5 eV (30% of r²SCAN's gap or more), so the small cell can hold forms that a film wouldn't. They were all three neutral ones whose filled level lay within 0.3 eV of the conduction edge, three of 13 from there to 0.7, and seven of nine at +1 within 0.6, but none of 13 deeper forms. With electrons kept at the defect, 39 levels moved by 0.05 eV (root mean square; 4% of that gap), and 81 formation energies by 0.06, but 20 others, in which more than five atoms move over 0.5 Å, by 0.18 (15%). Where the ionised vacancy barely stays at its site, how far it settles depends on the search. ", "lab_check": "Nothing that this method gives for defects in this film has been checked against measurements. Against six measured amorphous oxides with Sn or Mg, HSE06's gaps were on average 31% too narrow, and HISS's and DD-PBE0's 12 and 15% off (root mean squares). What follows is of the same method in oxides of In, Ga and Zn alone. We found no measured thermodynamic level or formation energy of this defect in an amorphous film, so those and their trends with composition are unchecked. In crystalline ZnO, each method makes the vacancy deep, with no stable +1 charge, as is observed. Its filled level's depth there was 32% (1.0 eV) less than its absorption peak's energy in HSE06, which misses our bar of 0.8 eV, and 9 to 11% less in DD-PBE0 and HISS. With no bar set, 53 neutral vacancies' filled levels in amorphous InGaZnO₄ were compared with the mean optical depths of states in two sorts of transistor, which were put down to vacancies only by comparison with DFT. On average HSE06's were 17 and 31% too shallow, DD-PBE0's 36 and 13% too deep, and HISS's within 15%. HSE06's gap of amorphous InGaZnO₄ is 21% under measured ones, and DD-PBE0's and HISS's are 8 to 9% over.", "cell": {"atoms": "In22 Ga22 Mg22 O88", "side_Å": 12.33, "film's_density_g/cm³": 5.2}, "site": "cell 2, site 125 (In3), an O that was chosen at random, apart from its cell's others", "that_O_in_the_perfect_film": {"its_metals_(and_how_many_O_each_has)": "In at 2.04 Å (5 O), In at 2.08 Å (5 O), In at 2.13 Å (6 O)", "Bader_charge_e": -1.28, "electron's_potential_energy_over_the_mean_at_O_eV": 0.02, "atoms_within_3.5_Å_xyz": "O 0.00 0.00 0.00; In 0.95 -0.02 -1.80; In 1.26 0.26 1.64; In -2.06 0.46 0.25; O 1.14 -2.31 -1.39; O -2.33 -1.62 0.90; O -1.57 2.57 0.12; O 1.63 -1.80 1.93; O 1.55 2.30 1.46; Ga 1.72 -2.75 0.33; O -0.17 0.24 3.26; O 0.65 2.30 -2.24; O -2.86 0.35 -1.77; O -0.29 -0.06 -3.47"}, "cell's_gap_eV": {"r²SCAN": 2.02, "HSE06": 3.05, "DD-PBE0": 4.24, "HISS": 4.02, "HSE06, relaxed": 3.1}, "calculated_static_permittivity_in_the_correction": 12.0, "charges": [{"charge": "+2", "starting_structures": "28, of which 5 went to another place or bonding", "has_settled_at_another_O_site": {"its_metals_(and_how_many_O_each_has)": "Mg at 1.98 Å (5 O), Mg at 1.99 Å (5 O), In at 2.16 Å (6 O), Mg at 2.33 Å (5 O)", "Bader_charge_e": -1.56, "electron's_potential_energy_over_the_mean_at_O_eV": 1.22}, "from_the_chosen_site_Å": 5.68, "film's_change": {"furthest_move": "O by 3.01 Å", "move_over_0.5_Å": "9 O, 2 Mg and 1 In", "bonds_broken": "2 In–O, 1 Ga–O and 6 Mg–O", "bonds_made": "4 In–O, 1 Ga–O and 2 Mg–O"}, "atoms_within_3.5_Å_xyz": "O -0.74 -1.28 -0.31; Mg -1.31 1.28 -0.58; Mg 0.29 -0.89 -1.84; O 1.43 -0.04 1.69; In 2.56 0.08 -0.07; O -0.37 0.94 -2.38; O -2.07 1.18 1.27; Mg -2.57 -0.79 0.44; Mg 0.27 -1.47 2.56; O 2.21 -0.95 -1.83; O 2.19 2.23 -0.20; O -3.05 0.46 -1.12; In -0.33 -3.29 0.04; O -1.82 -1.44 2.37; Ga 1.23 1.20 3.00", "formation_energy_eV": {"r²SCAN": 3.48, "HSE06": 3.62, "DD-PBE0": 4.63, "HISS": 4.55, "HSE06, relaxed": 3.68}, "of_which_the_images'_correction_in_r²SCAN_eV": 0.42, "formation_energy_at_the_chosen_site,_before_it_settles_eV": {"r²SCAN": 4.81, "HSE06": 4.86, "DD-PBE0": 5.85, "HISS": 5.8, "HSE06, relaxed": 4.93}}, {"charge": "+1", "starting_structures": "3", "trapped_electrons": {"of_the_highest_filled_level": "In with 4 O has 24% (and gains 0.44 e), In with 4 O has 14% (and gains 0.26 e)", "closest_of_those_metals": "In–In at 3.29 Å, against 3.47 in the perfect film"}, "film's_change": {"furthest_move": "O by 0.24 Å"}, "trapped_electrons'_Kohn–Sham_level_eV": {"r²SCAN": -1.66, "HSE06": -2.28, "DD-PBE0": -3.36, "HISS": -2.97, "HSE06, relaxed": -2.19}, "formation_energy_eV": {"r²SCAN": 4.44, "HSE06": 4.48, "DD-PBE0": 5.07, "HISS": 5.26, "HSE06, relaxed": 4.5}, "of_which_the_images'_correction_in_r²SCAN_eV": 0.14}, {"charge": "0", "starting_structures": "28", "trapped_electrons": {"of_the_highest_filled_level": "In with 4 O has 19% (and gains 0.66 e), In with 4 O has 15% (and gains 0.47 e)", "closest_of_those_metals": "In–In at 2.89 Å, against 3.47 in the perfect film"}, "film's_change": {"furthest_move": "In by 0.32 Å"}, "atoms_within_3.5_Å_xyz": "In 1.16 0.21 1.34; In 0.93 0.11 -1.54; In -2.18 0.49 0.28; O -2.15 -1.57 0.88; O -1.44 2.46 0.11; O 1.10 -2.42 -1.37; O 1.55 -1.85 1.87; O -0.17 0.22 3.11; O 1.56 2.28 1.46; O 0.66 2.35 -2.22; O -0.22 -0.06 -3.30; Ga 1.73 -2.84 0.32; O -2.85 0.32 -1.75", "trapped_electrons'_Kohn–Sham_level_eV": {"r²SCAN": -1.44, "HSE06": -2.09, "DD-PBE0": -3.15, "HISS": -2.72, "HSE06, relaxed": -2.11}, "formation_energy_eV": {"r²SCAN": 3.24, "HSE06": 2.99, "DD-PBE0": 3.07, "HISS": 3.37, "HSE06, relaxed": 2.99}}], "level_(+2/0)_from_the_conduction_edge_eV": {"r²SCAN": -0.12, "HSE06": -0.31, "DD-PBE0": -0.78, "HISS": -0.59, "HSE06, relaxed": -0.35}, "stable_charge_at_the_conduction_edge,_before_any_hop": {"r²SCAN": "0", "HSE06": "0", "DD-PBE0": "0", "HISS": "0", "HSE06, relaxed": "0"}, "those_methods_agree_on_it": true, "levels_with_every_charge_at_the_chosen_site_eV": {"(+2/0)": {"r²SCAN": -0.79, "HSE06": -0.93, "DD-PBE0": -1.39, "HISS": -1.21, "HSE06, relaxed": -0.97}, "(+2/+1)": {"r²SCAN": -0.37, "HSE06": -0.38, "DD-PBE0": -0.79, "HISS": -0.53, "HSE06, relaxed": -0.42}, "(+1/0)": {"r²SCAN": -1.21, "HSE06": -1.49, "DD-PBE0": -1.99, "HISS": -1.89, "HSE06, relaxed": -1.52}}, "correlation_energy_U_there,_the_second_electron's_level_less_the_first's_eV": {"r²SCAN": -0.83, "HSE06": -1.11, "DD-PBE0": -1.2, "HISS": -1.36, "HSE06, relaxed": -1.1}, "repeats": [{"method": "r²SCAN in VASP 6.6.1, with its usual PAW potentials (In_d, Ga_d, Mg_pv, O and H), at 600 eV and at the same k-point and structures. Where a filled level lies within 0.5 eV of the conduction edge, the lower of a singlet and a triplet is taken. A charged cell's PBEsol start warns of BRMIX, as it begins from neutral atoms. The gases, the alignment, the gap and the edge are VASP's own, the last two from a run at Γ alone.", "cell's_gap_eV": 2.0, "formation_energy_by_charge_eV": {"+2": 3.58, "0": 3.27}, "level_(+2/0)_from_the_conduction_edge_eV": -0.15}], "notes": ["At charge +2, the film doesn't go back once the defect is undone, but in r²SCAN stays 0.10 eV over where it began.", "At charge +1, the program warns of unconfirmed_state in HSE06 and DD-PBE0."], "note_on_the_runs": "A run of rough relaxations has up to four, with the time of all and the steps of the longest.", "run_times": ["rough r²SCAN relaxations of a search, in our DFT code, 34 runs (153 to 154 atoms): 49 to 1,558 s each on 4 vCPUs (AMD EPYC, Intel Xeon).", "relaxations with a learned potential, and not DFT, 2 runs (153 atoms): 3 to 4 s each on one shared H100.", "r²SCAN relaxation and single point, in our DFT code, 6 runs (153 to 154 atoms): 125 to 377 s each on 8 vCPUs (AMD EPYC, Intel Xeon).", "single points in HSE06, DD-PBE0, HISS, with the search for lower states, in our DFT code, 5 runs (153 to 154 atoms): 39 to 195 s each on one H100.", "HSE06 relaxation and single point, in our DFT code, 5 runs (153 to 154 atoms): 21 to 56 s each on one H100.", "the molecule O₂ in each method, in our DFT code (2 atoms): 476 s on 8 vCPUs (Intel Xeon).", "r²SCAN force constants by finite differences, in our DFT code (154 atoms): 289 s on 8 vCPUs (Intel Xeon).", "single points in r²SCAN, HSE06, DD-PBE0, HISS, with the search for lower states, in our DFT code (154 atoms): 100 s on one H100.", "single points in HSE06, with the search for lower states, in our DFT code (154 atoms): 32 s on one H100."]}